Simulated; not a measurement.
{"formula": "Sc2FeIr5B2", "space_group": "P4/mbm", "property": "Bader charges", "method": {"name": "r²SCAN, with Bader's analysis of the density", "program": "our DFT code", "known_error": "In our tests on over 100 crystals, our DFT code's and VASP's mean charges of an element differed by 0.01 e in the median, and by about 0.3 e at most, in perchlorates, where our DFT code's match a calculation with all the electrons."}, "notes": ["Sites are numbered by element in the order of the structure's list, and are given only where an element's atoms differ by 0.05 e or more.", "A Bader charge is not an oxidation state: in a salt it's usually smaller, and in an alloy it also counts how the atoms share the space.", "Our own script averages the atoms' charges, and gives any maximum of the density on a bond between two like atoms of a non-metal or metalloid to those atoms.", "Electrons between the atoms, as in an electride, count as an atom's unless the density has a maximum there.", "The values leave out spin–orbit coupling.", "The remaining notes are on the crystal's structure and ground state.", "r²SCAN can give a metal moments that are too large, or that the real one lacks, and can choose the wrong order."], "values": {"mean_charges_e": {"Sc": 1.68, "Fe": 0.75, "Ir": -0.85, "B": 0.06}, "charges_of_unlike_sites_e": {"Ir1": -0.72, "Ir2": -0.88}, "mean_basin_volumes_Å3": {"Sc": 9.3, "Fe": 9.9, "Ir": 18.2, "B": 6.5}}, "structure": {"cell": {"a": 9.356, "c": 3.035}, "sites": [["Sc", "4g", 0.1765, 0.6765, 0], ["Fe", "2a", 0, 0, 0], ["Ir", "2c", 0, 0.5, 0.5], ["Ir", "8j", 0.0696, 0.2158, 0.5], ["B", "4g", 0.375, 0.875, 0]], "relaxed_in": "r²SCAN", "starting_structure": "a measured one from the Crystallography Open Database"}, "ground_state": {"method": "r²SCAN", "program": "our DFT code", "energy_above_hull_meV_per_atom": 0, "magnetic_order": "ferromagnetic"}, "run_times": {"this_property": ["Our DFT code, r²SCAN single point with Bader charges (20 atoms, 320 k-points, spin-polarised): 49 s on 16 vCPUs (AMD EPYC)."]}}